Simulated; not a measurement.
{"formula": "ScAsSe", "space_group": "I4/mmm", "property": "plasma frequency and Fermi velocity", "method": {"name": "r²SCAN", "program": "The DFT code and BoltzTraP2 26.3.1", "known_error": "In our tests on 28 metals, its plasma frequencies missed the measured ones by 13% in the median and were mostly too high, most of all in the magnets Fe and FeSn, at 1.7 and 2.6 times the measured."}, "notes": ["BoltzTraP2 interpolated the bands from 16422 irreducible k-points. The sums over the Fermi surface are at 300 K, without spin–orbit coupling. The plasma frequency is Drude's, unscreened. All electrons are taken to have one mean free path λ, which isn't calculated. Correlations that make electrons heavier are left out."], "caution": "Some of these results are doubtful; see the notes after them.", "values": {"plasma_frequency_eV": 4.57, "rms_fermi_velocity_1e5_m_per_s": 11.7, "resistivity_times_mean_free_path_1e-16_ohm_m2": 31.8, "lowest_plasma_frequency_eV": 0.62, "highest_plasma_frequency_eV": 5.58, "resistivity_times_mean_free_path_along_best_axis_1e-16_ohm_m2": 21.5, "resistivity_times_mean_free_path_along_worst_axis_1e-16_ohm_m2": 609}, "structure": {"cell": {"a": 3.752, "c": 16.796}, "sites": [["Sc", "4e", 0, 0, 0.1407], ["As", "4c", 0, 0.5, 0], ["Se", "4e", 0, 0, 0.3116]], "relaxed_in": "r²SCAN", "starting_structure": "a calculated one from the Alexandria database"}, "ground_state": {"method": "r²SCAN", "program": "dft", "energy_above_hull_meV_per_atom": 90, "magnetic_order": "none"}, "notes_on_the_results": {"notes": ["The plasma frequency is 5.58 eV in the ab plane and 0.62 along c, with a root mean square of 4.57. On their own k-mesh, these sums have 0.12 states per eV and atom at the Fermi level.", "The resistivity times λ is 21.5 × 10⁻¹⁶ Ω m² in the ab plane and 609 along c, with a harmonic mean of 31.8.", "These figures aren't quite converged: between the two densest k-meshes that were used, the lowest, the middle and the highest plasma frequency differ by 0.01, 0.30 and 0.30 eV, and their root mean square by 5%.", "The remaining notes are on the crystal's structure and ground state.", "Another structure of this formula, one built by analogy in space group P4/nmm, lies 26 meV per atom below the crystal."]}, "run_times": {"this_property": ["r²SCAN single point with band energies, 2 runs (6 atoms, 512 k-points): 12 s (bands at 65 k-points) and 18 s (bands at 180 k-points) on 4 vCPUs (AMD EPYC).", "r²SCAN single point with band energies, 18 runs (6 atoms, 512 k-points): from 9 s (bands at 320 k-points) to 28 s (bands at 2,737 k-points) on 16 vCPUs (AMD EPYC), summing to 5.5 min.", "BoltzTraP2, band interpolation and Boltzmann transport, 5 runs (6 atoms, 3 bands): from 5 s (65 irreducible k-points) to 65 s (2,669 irreducible k-points) on 4 vCPUs (AMD EPYC), summing to 1.8 min.", "BoltzTraP2, band interpolation and Boltzmann transport, 2 runs (6 atoms, 3 bands): 6.7 min (7,560 irreducible k-points) and 29 min (16,422 irreducible k-points) on 32 vCPUs.", "Together these used 21 vCPU-hours."]}}